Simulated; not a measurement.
{"formula": "Li5NpO6", "space_group": "C2/m", "property": "band gap", "method": {"name": "HSE06, without phonons or spin–orbit coupling, but for the values that name the coupling", "program": "dft", "known_error": "In our three tests on gaps that end in an empty f level, HSE06 without spin–orbit coupling lay 0 to 1.1 eV above the measured optical gap."}, "notes": ["HSE06's band edges were sought on its k-mesh, at points where the ground state's bands lie at or near their edges, and where its own levels pointed to a narrower gap. So a place that symmetry doesn't fix is usually taken from those bands, and is only rough.", "The change that spin–orbit coupling makes to the gap is from HSE06 made self-consistent with it.", "Coordinates of k are in the reciprocal axes of the conventional cell."], "structure": {"cell": {"a": 5.183, "b": 9.032, "c": 5.132, "beta": 109.04}, "sites": [["Li", "2a", 0, 0, 0], ["Li", "4g", 0, 0.3145, 0], ["Li", "4h", 0, 0.1675, 0.5], ["Np", "2d", 0, 0.5, 0.5], ["O", "4i", 0.2612, 0, 0.7307], ["O", "8j", 0.2379, 0.3416, 0.7425]], "relaxed_in": "r²SCAN", "starting_structure": "a calculated one from the Alexandria database"}, "values": {"band_gap_eV": 2.95, "gap_type": "indirect, but nearly direct", "valence_top_at": "near k = (0.4, 0.03, −0.37)", "conduction_bottom_at": "zone-boundary point k = (0, 1, 0.5)", "least_direct_gap_eV": 2.97, "least_direct_gap_at": "near k = (0.4, 0.03, −0.37)", "band_gap_with_spin_orbit_eV": 2.74, "least_direct_gap_with_spin_orbit_eV": 2.75}, "ground_state": {"method": "r²SCAN", "program": "dft", "energy_above_hull_meV_per_atom": 0, "band_gap_eV": 1.19, "band_gap_with_spin_orbit_eV": 1.01, "magnetic_order": "none"}, "run_times": {"this_property": ["HSE06 single point with band energies, 2 runs (12 atoms): 21 s (36 k-points, bands at 3 k-points) and 68 s (135 k-points, bands at 9 k-points) on 16 vCPUs (AMD EPYC).", "HSE06+SOC single point with band energies (12 atoms, 36 k-points, bands at 3 k-points): 80 s on 16 vCPUs (AMD EPYC).", "Together these used 45 vCPU-minutes."]}}